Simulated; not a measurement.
{"formula": "InV2O6", "space_group": "C2", "property": "Bader charges", "method": {"name": "r²SCAN+U (U = 1 eV on V), with Bader's analysis of the density", "program": "our DFT code", "known_error": "In our tests on over 100 crystals, our DFT code's and VASP's mean charges of an element differed by 0.01 e in the median, and by about 0.3 e at most, in perchlorates, where our DFT code's match a calculation with all the electrons."}, "notes": ["Sites are numbered by element in the order of the structure's list, and are given only where an element's atoms differ by 0.05 e or more.", "A Bader charge is not an oxidation state: in a salt it's usually smaller, and in an alloy it also counts how the atoms share the space.", "Our own script averages the atoms' charges, and gives any maximum of the density on a bond between two like atoms of a non-metal or metalloid to those atoms.", "The remaining notes are on the crystal's structure and ground state.", "r²SCAN+U can choose the wrong magnetic order, or give one to a crystal that really has none.", "A U can give moments to a compound with one d electron that really has none, as it does the metal SrVO₃, and VO₂, whose ions really pair.", "With a U, an order of the d orbitals can distort a crystal far more than it really does."], "values": {"mean_charges_e": {"In": 2.08, "V": 2.31, "O": -1.12}, "charges_of_unlike_sites_e": {"V1": 2.38, "V2": 2.23}, "mean_basin_volumes_Å3": {"In": 11.6, "V": 6.4, "O": 12.1}}, "structure": {"cell": {"a": 4.894, "b": 8.614, "c": 4.609, "beta": 91.53}, "sites": [["In", "2a", 0, 0, 0], ["V", "2b", 0, 0.3445, 0.5], ["V", "2b", 0, 0.6643, 0.5], ["O", "4c", 0.1394, 0.4908, 0.2685], ["O", "4c", 0.1798, 0.1744, 0.2826], ["O", "4c", 0.1848, 0.8215, 0.2751]], "relaxed_in": "r²SCAN+U (U = 1 eV on V)", "starting_structure": "a calculated one from the Alexandria database"}, "ground_state": {"method": "r²SCAN+U", "program": "our DFT code", "energy_above_hull_meV_per_atom": 57, "magnetic_order": "ferromagnetic"}, "notes_on_the_results": {"notes": ["The remaining notes are on the crystal's structure and ground state.", "The crystal's relaxation began in space group P-31m with 9 atoms in the primitive cell, and didn't keep that symmetry."]}, "run_times": {"this_property": ["Our DFT code, r²SCAN+U single point with Bader charges (9 atoms, 8×8×8 k-mesh, spin-polarised): 30 s on 16 vCPUs (AMD EPYC)."]}}